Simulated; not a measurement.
{"fragment": "HCOO", "formula": "CHO2", "covered_by": "acac*, 3 in the cell, or 1.6 a nm²", "abbreviations": {"acac": "acetylacetonate, C5H7O2"}, "face": "Ir(211)", "about": "Part of a network of reactions for the thermal atomic layer deposition of Ir on itself. The slab was cut from the crystal at rev-vdW-DF2's lattice (a = 3.859 Å), and is 8.5 Å thick, with its lowest 50% of atoms held. It has (111) terraces three atoms wide, between (100) steps. In rev-vdW-DF2's tests of this slab with Cl, CO and an adatom, a finer k-mesh than the energies' moved an energy of adsorption by up to 0.008 eV (0.4%), a wider cell (where the site was the same) by 0.009 eV (0.5%), and more held layers by 0.02 eV (1.2%), where the percentages are of those energies' mean size.", "method": "Plane-wave PAW DFT in our DFT code. rev-vdW-DF2 made the structures and vibrations, from starts that learned potentials proposed, and r²SCAN+rVV10, optB88-vdW and RPBE are single points on those structures. optB88-vdW is close kin to rev-vdW-DF2, so their agreement shows little. RPBE has no dispersion, so it binds large fragments too weakly, to the slab and to each other. A star marks what is adsorbed. Energies are electronic, with no zero-point energy unless they say so. PET-MAD ran with D3 dispersion. The slab is Ir120, with its lowest 60 atoms held, in a cell of 1.82 nm² by 27.5 Å, with a dipole correction. Its k-mesh is 2×2 shifted for structures and 2×2 shifted for energies, which are extrapolated from a Gaussian smearing of 0.2 eV. Each energy had a search for lower electronic states. rev-vdW-DF2's also tested for a magnet, and the other methods have spin only where it found one. In a bond or a structure the slab's atoms are marked (s) and the layer's (l), and z is from the slab's highest atom under the layer alone. Atoms count as bonded within 1.22 times the sum of their covalent radii plus 0.1 Å, and hollows of different stacking aren't told apart. Wavenumbers are with the slab held still, so by the reduced mass the stretch of a bond to one of its atoms is too low, by up to about half where that atom is much the lighter. The layer is held still too, so the stretch of a heavy atom's bond to one of its light atoms can be several times too low. The layer's copies are spectators, and whatever the equation names is added to them. Every structure has that same count, which stay whole on the slab but are arranged anew, and its energy is taken against the layer alone, as its own search arranged it, which needn't be the lowest way. What is added can squeeze the spectators into the rest of a small cell, which can cost more than on a wide face at this coverage. Only a metal atom that is added, bare or in a complex, may bond to spectators, and not if one of its ligands is their like. Any other bond to one counts as another species, and so as another step. Whether such a layer would form, or last at a process's temperature, isn't tested here.", "the_layer_alone_in_rev-vdW-DF2": {"copies_by_their_bonds": {"C to 1 Ir (×2); O to 1 Ir (×2)": 2, "C to 1 Ir (×3); O to 1 Ir (×2)": 1}}, "known_errors": ["Against 9 binding energies of H, O and small molecules on Ru, Rh and Ir, derived from measurements, the mean absolute error was 0.33 eV (29% of the mean size) in rev-vdW-DF2, 0.49 (43%) in r²SCAN+rVV10, 0.33 (29%) in optB88-vdW and 0.29 (25%) in RPBE. In rev-vdW-DF2, all of them were too strong. RPBE's error is mostly that of NH₃ and two alkanes, which it binds too weakly or not at all. In rev-vdW-DF2, 7 differences between them of over 0.2 eV (0.61 on average) were 25% off, and 100% had the right sign. So rev-vdW-DF2 missed our pass mark (0.2 eV and 25%, with differences under 50% off and 85% right in sign). Trends between faces are barely tested. No measured case had a halogen, a precursor or a large ligand, or was on Mo or a compound.", "That check is of clean faces. Among spectators only two values were checked, water's binding among O on Ru and CO's barrier to burning among O on Rh (with 0.44 of a layer, against the measured 0.5), and the mean absolute error was 0.18 eV (20% of the mean size) in rev-vdW-DF2, 0.33 (37%) in r²SCAN+rVV10, 0.18 (21%) in optB88-vdW and 0.27 (30%) in RPBE. These are too few for a pass.", "A lower arrangement may exist. A fragment that is no step's reactant has seldom had such a start.", "Of 161 random states and tops on covered faces, a search twice as long from another seed found one lower by over 0.1 eV for 29 (18%), by 1.12 eV at most, and only a higher one for 25. It found one for 1 of the 2 that had none.", "In 14 random cases with no spin in the narrower cells, VASP's r²SCAN+rVV10 gave the saddles' heights over their two ends within 0.008 eV of this program's on average (1.0% of their mean size), and 0.04 eV at worst."], "search": "The learned potential PET-MAD relaxed 66 starts, and then 32 changes to the lowest. Some were set aside, as it bonded to a spectator (3 starts); it broke up (2 starts); a spectator broke up (1 start). Another learned potential relaxed the lowest again. DFT relaxed 4 of the proposed structures.", "reaction": "2 H2O(g) + CH4(g) → HCOO* + 3.5 H2(g)", "its_energy_eV": {"covered": {"rev-vdW-DF2": 0.46, "r²SCAN+rVV10": 0.5, "optB88-vdW": 0.33, "RPBE": 1.28, "range": "0.95 eV, 148% of their mean size (0.17 eV without RPBE)", "signs": "agree"}, "clean": {"rev-vdW-DF2": 0.42, "r²SCAN+rVV10": 0.46, "optB88-vdW": 0.32, "RPBE": 1.18}}, "rise_from_the_clean_face_eV": {"rev-vdW-DF2": 0.04, "r²SCAN+rVV10": 0.04, "optB88-vdW": 0.01, "RPBE": 0.09, "range": "0.08 eV, of values near zero (0.03 eV without RPBE)", "signs": "too near zero to tell"}, "in_rev-vdW-DF2": {"bonded": "O to 1 Ir (×2)", "bonded_on_the_clean_face": "O to 1 Ir (×2)", "bonds_to_the_slab_Å": {"O1–Ir(s)": [2.08], "O4–Ir(s)": [2.08]}, "own_bonds_Å": {"O1–C2": 1.27, "C2–H3": 1.1, "C2–O4": 1.27}, "bader_charge_e": -0.54, "bader_charges_e": {"O1": -1.08, "C2": 1.56, "H3": 0.07, "O4": -1.08}, "work_function_eV": {"the_layer_alone": 3.97, "with_it": 3.87}, "wavenumbers_cm-1": "59 127 148 335 341 382 743 934 1282 1325 1491 2959", "to_the_nearest_spectators_Å": ["C2–H(l) 3.05", "O1–O(l) 3.26", "O1–H(l) 5.14"], "structure_Å": "O1 0.00 0.00 2.01; C2 -0.18 1.13 2.57; H3 -0.12 1.14 3.67; O4 -0.41 2.24 2.01; Ir(s) -0.10 -0.25 -0.04; Ir(s) -0.64 2.44 -0.04; H(l) 2.45 2.31 3.56; O(l) 0.40 -3.23 2.03; H(l) -4.14 -3.03 2.22"}, "notes": ["Some of the clean face's values are from a cell of another width."], "run_times": ["a search for a fragment's layers with the learned potential PET-MAD (260 atoms): 10,130 s on 16 vCPUs (AMD EPYC).", "anneals by molecular dynamics, and relaxations with a learned potential, and not DFT (162 atoms): 131 s on one shared H100.", "relaxations with a learned potential, and not DFT, 2 runs (162 to 166 atoms): 1 to 2 s each on one shared H100.", "rev-vdW-DF2 relaxation of a slab in our DFT code, 9 runs (162 to 166 atoms): 829 to 2,806 s each on 16 vCPUs (AMD EPYC, Intel Xeon).", "rev-vdW-DF2 single point on a slab in our DFT code, with a search for lower electronic states, 6 runs (162 to 166 atoms): 195 to 1,807 s each on 16 vCPUs (AMD EPYC, Intel Xeon).", "a search for a fragment's poses with the learned potential PET-MAD (124 atoms): 633 s on 16 vCPUs (AMD EPYC).", "a search for a fragment's poses among spectators with the learned potential PET-MAD (166 atoms): 1,404 s on 16 vCPUs (Intel Xeon).", "r²SCAN+rVV10 single point on a slab in our DFT code, with a search for lower electronic states, 3 runs (162 to 166 atoms): 308 to 373 s each on 16 vCPUs (AMD EPYC).", "optB88-vdW single point on a slab in our DFT code, with a search for lower electronic states, 3 runs (162 to 166 atoms): 108 to 160 s each on 16 vCPUs (AMD EPYC).", "RPBE single point on a slab in our DFT code, with a search for lower electronic states, 3 runs (162 to 166 atoms): 88 to 165 s each on 16 vCPUs (AMD EPYC, Intel Xeon).", "rev-vdW-DF2 force constants of an adsorbate by finite differences in our DFT code (166 atoms): 2,318 s on 16 vCPUs (Intel Xeon)."]}